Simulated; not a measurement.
{"formula": "Rh2GeP", "space_group": "Pmc2_1", "property": "orbital make-up of the electronic states", "method": {"name": "r²SCAN, with Löwdin's projections of the states", "program": "our DFT code", "known_error": "In our tests on 61 crystals, our DFT code and VASP agreed within 0.05 eV on a centre and 1 point on a share nine times in ten, but another choice of orbitals often changes a share by 10 to 60% of itself, and typically moves a centre by 0.1 eV, or by 0.3 for an early metal's d and 0.7 for a metal's p."}, "notes": ["Our DFT code projects the states on free atoms' orbitals, made orthogonal by Löwdin's method, and our own script averages over energy, so counts and shares are approximate.", "A shell's centre is the mean energy of the middle 80% of its filled states, over all its element's atoms, and its marks are the means around their 10% and 90% points. Its count includes its share of the bonds, so a formally empty shell has one too.", "Energies are from the Fermi level, and states are counted down to −12 eV, or −17 for Ge 4s, Ge 4p and P 3p. A shell may have gaps between its marks, so its centre is a mean and needn't be a level. Weight in a distant band can pull a mark far out, and the centre too.", "Densities of states are of both spins, and are converged to about 5%, except beside narrow peaks and in dips. Those at the Fermi level are averaged over about 0.1 eV, so beside a steep edge they take in its tail.", "The rest of the states lies in shells that aren't named, such as most elements' outer s, or in no orbital, as between the atoms. Most metals' empty p shells aren't projected on, so their neighbours' counts and shares take in part of that weight."], "structure": {"cell": {"a": 3.482, "b": 6.088, "c": 5.482}, "sites": [["Rh", "2a", 0, 0.0339, 0], ["Rh", "2b", 0.5, 0.4355, 0.0202], ["Ge", "2a", 0, 0.3351, 0.702], ["P", "2b", 0.5, 0.1732, 0.3221]], "relaxed_in": "r²SCAN", "starting_structure": "a calculated one from the Open Quantum Materials Database"}, "values": {"filled_shells": {"Rh 4d": {"electrons_per_atom": 8.3, "centre_eV": -3.36, "lower_mark_eV": -6.0, "upper_mark_eV": -1.4}, "Ge 4s": {"electrons_per_atom": 1.4, "centre_eV": -9.43, "lower_mark_eV": -11.1, "upper_mark_eV": -4.0}, "Ge 4p": {"electrons_per_atom": 2.6, "centre_eV": -4.26, "lower_mark_eV": -7.9, "upper_mark_eV": -1.2}, "P 3p": {"electrons_per_atom": 3.4, "centre_eV": -4.92, "lower_mark_eV": -7.3, "upper_mark_eV": -1.6}}, "states_at_the_fermi_level_per_eV_per_atom": 0.15, "mean_states_per_eV_per_atom_in_ranges_from_the_fermi_level": {"−1.5 to 0 eV": 0.48, "−0.3 to 0 eV": 0.16, "0 to 0.3 eV": 0.17, "0 to 1.5 eV": 0.34}, "shares_at_the_fermi_level_percent": {"Rh 4d": 53, "P 3p": 20, "Ge 4p": 14, "Ge 4s": 4, "the rest": 9}, "states_at_the_fermi_level_per_eV_per_atom_of_its_element": {"Rh 4d": 0.16, "Ge 4s": 0.022, "Ge 4p": 0.088, "P 3p": 0.12}}, "ground_state": {"method": "r²SCAN", "program": "our DFT code", "energy_above_hull_meV_per_atom": 28, "magnetic_order": "none"}, "notes_on_the_results": {"notes": ["Within 1.5 eV of the Fermi level the density of states, per eV and atom and averaged over about 0.1 eV, is highest (0.88) at −1.30 eV. Within 1.5 eV of the Fermi level it is lowest (0.15) at the Fermi level.", "The remaining notes are on the crystal's structure and ground state.", "The crystal lies 28 meV per atom above another structure of this formula, one from Alexandria in space group P2_1/c."]}, "run_times": {"this_property": ["Our DFT code, r²SCAN single point with density of states (8 atoms, 420 k-points, 2,508-point k-mesh for the density of states): 49 s on 16 vCPUs (Intel Xeon)."]}}